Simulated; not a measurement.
{"formula": "Ag3CuF8", "space_group": "C222", "property": "electric field gradients and quadrupole couplings", "method": {"name": "r²SCAN+U (U = 3 eV on Cu)", "program": "dft", "known_error": "In our tests on 74 crystals, none a known magnet or with a U, 83 quadrupole couplings lay typically 10% from the measured ones, but small ones can be far off, and in four salts with nearly degenerate d orbitals Fe's Mössbauer splittings were mostly 1.6 to 3 times too large."}, "notes": ["The gradients are for atoms at rest. Vzz is the tensor's principal value of largest size. A coupling is the size of eQVzz/h, for the isotope's tabulated quadrupole moment Q (Stone, IAEA, INDC(NDS)-0833, 2021). A site's number counts its element's sites in the structure's order.", "The gradients are those of the magnetic state, whose order, uneven filling of the orbitals or slight distortion can give a site a gradient or an asymmetry that the structure's symmetry forbids. Where it makes a site's atoms differ, the largest is given. An NQR line leaves out the hyperfine field of that order, which would split it.", "The remaining notes are on the crystal's structure and ground state.", "r²SCAN+U can choose the wrong magnetic order, or give one to a crystal that really has none.", "Where Cu is beyond divalent, the gap and the moments can be false: r²SCAN with a U gave both to LaCuO₃, whose films are paramagnetic metals (Wang et al., arXiv:2504.07369, 2025)."], "caution": "The crystal's structure or ground state is in some doubt; see the notes after the results.", "values": {"sites": {"Ag1": {"Vzz_1e21_V_per_m2": -15.9, "asymmetry": 0.58}, "Ag2": {"Vzz_1e21_V_per_m2": -13.0, "asymmetry": 0.18}, "Cu": {"Vzz_1e21_V_per_m2": -21.4, "asymmetry": 0.06, "Vzz_axis": "along b", "isotope": "63Cu", "quadrupole_coupling_size_MHz": 114, "highest_NQR_line_MHz": 56.9}, "F1": {"Vzz_1e21_V_per_m2": 19.9, "asymmetry": 0.24}, "F2": {"Vzz_1e21_V_per_m2": 17.4, "asymmetry": 0.38}, "F3": {"Vzz_1e21_V_per_m2": -7.9, "asymmetry": 0.65}}}, "structure": {"cell": {"a": 5.58, "b": 11.262, "c": 6.042}, "sites": [["Ag", "2a", 0, 0, 0], ["Ag", "4k", 0.25, 0.25, 0.7475], ["Cu", "2d", 0, 0, 0.5], ["F", "4g", 0, 0.2242, 0], ["F", "4h", 0, 0.2091, 0.5], ["F", "8l", 0.2351, 0.0142, 0.7294]], "relaxed_in": "r²SCAN+U (U = 3 eV on Cu)", "starting_structure": "a calculated one from the Alexandria database"}, "ground_state": {"method": "r²SCAN+U", "program": "dft", "energy_above_hull_meV_per_atom": 83, "magnetic_order": "ferrimagnetic", "kind_of_order_is_decided_in_this_method": false}, "notes_on_the_results": {"notes": ["By Löwdin's projections, Cu's d orbitals hold 9.16 electrons, and dxy + dx²−y² − (dxz + dyz)/2 − dz² is −0.76, with z along the axis of Vzz. These counts move charge from anions to cations, so they compare only between sites with like neighbours, and to about 0.03 electron. A positive imbalance makes Vzz more positive, but uneven p orbitals, which aren't counted, often outweigh it.", "The remaining notes are on the crystal's structure and ground state.", "Another structure of this formula, one built by analogy with a form of CeAg₃F₈, in space group R-3m, lies 54 meV per atom below the crystal.", "The magnetic order is undecided, since the lowest states are too close to rank with confidence.", "The electrons with a U may settle in several states, and this is the lowest that a search found in this cell.", "The crystal has moments on Ag, which has no U, and in our tests on such compounds the gap in r²SCAN+U was typically a third of HSE06's."]}, "run_times": {"this_property": ["r²SCAN+U single point with electric field gradients (12 atoms, 480 k-points, spin-polarised): 90 s on 16 vCPUs (Intel Xeon).", "r²SCAN+U single point (12 atoms, 480 k-points, spin-polarised): 83 s on 16 vCPUs (AMD EPYC).", "Together these used 46 vCPU-minutes."]}}